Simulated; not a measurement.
{"formula": "Y5In4", "space_group": "P6_3/mcm", "property": "Bader charges", "method": {"name": "r²SCAN, with Bader's analysis of the density", "program": "our DFT code", "known_error": "In our tests on over 100 crystals, our DFT code's and VASP's mean charges of an element differed by 0.01 e in the median, and by about 0.3 e at most, in perchlorates, where our DFT code's match a calculation with all the electrons."}, "notes": ["Sites are numbered by element in the order of the structure's list, and are given only where an element's atoms differ by 0.05 e or more.", "A Bader charge is not an oxidation state: in a salt it's usually smaller, and in an alloy it also counts how the atoms share the space.", "Our own script averages the atoms' charges, and gives any maximum of the density on a bond between two like atoms of a non-metal or metalloid to those atoms.", "Electrons between the atoms, as in an electride, count as an atom's unless the density has a maximum there."], "caution": "The crystal's structure or ground state is in some doubt; see the notes after the results.", "structure": {"cell": {"a": 9.29, "c": 6.686}, "sites": [["Y", "4d", "1/3", "2/3", 0], ["Y", "6g", 0.2856, 0, 0.25], ["In", "2b", 0, 0, 0], ["In", "6g", 0.6252, 0, 0.25]], "relaxed_in": "r²SCAN", "starting_structure": "a calculated one from the Alexandria database"}, "values": {"mean_charges_e": {"Y": 1.41, "In": -1.76}, "charges_of_unlike_sites_e": {"Y1": 1.34, "Y2": 1.46, "In1": -1.03, "In2": -2.0}, "mean_basin_volumes_Å3": {"Y": 19.2, "In": 38.5}}, "ground_state": {"method": "r²SCAN", "program": "our DFT code", "energy_above_hull_meV_per_atom": 22, "magnetic_order": "ferromagnetic"}, "notes_on_the_results": {"notes": ["The remaining notes are on the crystal's structure and ground state.", "DFT often gives a metal weak moments that the real one lacks, so this one's may not be real."]}, "run_times": {"this_property": ["Our DFT code, r²SCAN single point with Bader charges (18 atoms, 216 k-points, spin-polarised): 78 s on 16 vCPUs (AMD EPYC)."]}}